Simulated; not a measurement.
{"formula": "EuBe2P2", "space_group": "P-3m1", "property": "electric field gradients and quadrupole couplings", "method": {"name": "r²SCAN", "program": "dft", "known_error": "In our tests on 74 crystals, none a known magnet or with a U, 83 quadrupole couplings lay typically 10% from the measured ones, but small ones can be far off, and in four salts with nearly degenerate d orbitals Fe's Mössbauer splittings were mostly 1.6 to 3 times too large."}, "notes": ["The gradients are for atoms at rest. Vzz is the tensor's principal value of largest size. A coupling is the size of eQVzz/h, for the isotope's tabulated quadrupole moment Q (Stone, IAEA, INDC(NDS)-0833, 2021).", "Spin–orbit coupling is left out, which can move the gradients at and beside Eu. In our tests it moved some heavy elements' by next to nothing, and Bi's in Bi₂Se₃ by over half.", "We haven't compared a gradient at Eu with measurement, so the known error doesn't cover it.", "The gradients are those of the magnetic state, whose order, uneven filling of the orbitals or slight distortion can give a site a gradient or an asymmetry that the structure's symmetry forbids. Where it makes a site's atoms differ, the largest is given. An NQR line leaves out the hyperfine field of that order, which would split it.", "The remaining notes are on the crystal's structure and ground state.", "r²SCAN can make the volume of a compound of divalent Eu 5% too small.", "r²SCAN can choose the wrong magnetic order in a metal."], "caution": "Some of these results are doubtful; see the notes after them.", "structure": {"cell": {"a": 3.778, "c": 6.729}, "sites": [["Eu", "1a", 0, 0, 0], ["Be", "2d", "1/3", "2/3", 0.3775], ["P", "2d", "1/3", "2/3", 0.7098]], "relaxed_in": "r²SCAN", "starting_structure": "a calculated one, made by putting other elements into a structure from the Materials Project or the Crystallography Open Database and relaxing it with the learned potential PET-OMat"}, "values": {"sites": {"Eu": {"Vzz_1e21_V_per_m2": -5.74, "asymmetry": 0.0, "isotope": "151Eu", "quadrupole_coupling_size_MHz": 125, "highest_NQR_line_MHz": 37.6}, "Be": {"Vzz_1e21_V_per_m2": 0.0}, "P": {"Vzz_1e21_V_per_m2": -0.69, "asymmetry": 0.0}}}, "ground_state": {"method": "r²SCAN", "program": "dft", "energy_above_hull_meV_per_atom": 0, "magnetic_order": "ferromagnetic"}, "notes_on_the_results": {"notes": ["At Be, Vzz is under 0.005 in size, and is counted as zero.", "At Eu and P, a coarser mesh of k-points may change the gradient by up to a quarter, or by 0.04 × 10²¹ V/m² where it is small.", "The remaining notes are on the crystal's structure and ground state.", "r²SCAN puts europium's filled 4f states too high, which often closes a gap, and then makes its magnetic order unreliable. In that functional the crystal's electrons nearly fill whole bands, so the real one may well be a semiconductor."]}, "run_times": {"this_property": ["r²SCAN single point with electric field gradients, 2 runs (5 atoms, spin-polarised): 18 s (2,890 k-points) and 30 s (5,808 k-points) on 16 vCPUs (Intel Xeon)."]}}